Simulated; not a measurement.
{"material": "amorphous SiO₂/largely crystalline HfO₂ with an oxide layer of 50% Lu and 50% Yb", "family": "dipole layers between amorphous silica and largely crystalline hafnia", "design": {"dopant": "Lu", "codopant": "Yb", "share": 50}, "added_cations_1e14_per_cm2": {"Lu": 3.63, "Yb": 3.63}, "method": "Learned potentials made this structure. NEP89 quenched the two films, and PET-MAD relaxed them, and then, with every mass set to 25 u, melted the middle of the stack at 5000 K, held it at 3200 K for 4.5 ps, cooled it to 1400 K in 9 ps and then to 100 K, and relaxed it. r²SCAN in VASP at 420 eV (PAW, Γ point, dipole correction) then relaxed it for up to 12 steps, towards 0.12 eV/Å. Atoms tagged 0 stayed where the potentials put them, and those tagged 2 moved as one body. A threshold shift is the vacuum step of a blank, which is the same stack with a layer of HfO₂, less this stack's. The learned potential is poor for open 4f shells, so it melted Lu in place of Yb, and only the DFT relaxation tells the two apart. There Yb is trivalent, with its 4f electrons held in the core, so their levels are left out of the gap. Our DFT code has no PAW file of Eu, Gd or Yb with 4f in the core, so VASP calculated these cells. The undoped ones are our DFT code's.", "check_against_measurements": "This method missed its check: for six elements, differences between mean shifts were 0.32 V off, where 0.25 was allowed and predicting no change gives 0.44. That supports a large change's direction, and not its size. The other quantities are unchecked. No measured shift was compared for Lu. No measured shift was compared for Yb.", "limits": "There is no silicon channel, gate metal or fixed charge, and the layer was put at the interface by hand. The potentials have no explicit long-range electrostatics. PET-MAD's energies favour large dipoles more than r²SCAN's do, so it probably exaggerates differences between layers. The slab's free faces can set its gap. The melt's height is fixed by an assumed volume for each oxide, which the added thickness mostly repeats.", "note": "This is one small glass. Its step scatters from glass to glass by 0.6 to 1.2 V, depending on the layer, so only the mean of many is a prediction. A state's shares are of its weight inside VASP's PAW spheres, and another division would give other shares.", "zero_of_the_shifts": "The blank only adds HfO₂ to HfO₂, which should shift nothing, yet its vacuum step lies 0.26 ± 0.05 V from that of the stack with no layer, for an unknown cause. So the zero of these shifts is unsure by about that much, and those from the blank were mostly more negative than the measured ones.", "threshold_shift_of_all_cells_V": {"mean": -0.288, "standard_error": 0.083, "cells": 128, "mean_from_the_stack_with_no_layer": -0.023}, "r2SCAN": {"vacuum_step_hafnia_less_silica_eV": -0.947, "slab_gap_eV": 4.22, "highest_filled_state_shares": {"O": 0.9, "Si": 0.0, "Hf": 0.07, "Yb": 0.02, "Lu": 0.01}, "lowest_empty_state_shares": {"O": 0.15, "Si": 0.0, "Hf": 0.79, "Yb": 0.03, "Lu": 0.02}, "threshold_shift_V": -0.475, "largest_force_left_eV_per_angstrom": 1.178, "dopants": {"Lu": {"effective_coordination_number": 4.64, "oxygen_bond_angstrom": 2.163, "share_of_its_oxygens_on_Si": 0.5, "share_of_its_oxygens_on_Hf": 0.38}, "Yb": {"effective_coordination_number": 5.1, "oxygen_bond_angstrom": 2.188, "share_of_its_oxygens_on_Si": 0.47, "share_of_its_oxygens_on_Hf": 0.47}}, "Si_O_Si_bridges": 39, "oxygens_on_one_Si": 19, "O_O_bonds": 0}, "structure_from_the_learned_potentials": {"cell_angstrom": [10.5, 10.5, 29.0], "elements": "O O Si O O O O O O Si Si O Si Si Si O O O Si O O O Si O O O Si Si O O Si O O O Si O Si O O Si O O O O O Si O Si O Si Si O O Si Si Si O O O O O Si O O O O Si Si O O O O Hf Hf O Hf O O Hf O Hf O O Hf Hf O Hf O Hf O O O O O O Hf O O O O O Hf O Hf O O Hf Hf O O Hf O O O O O O O O O Hf O O O O Hf O O Hf Hf Hf O O Hf O Hf Hf O O O O O Hf O O Yb O O O O Yb O Yb Lu O Yb O Lu O O O O Lu Lu", "tags": "10000100011111010100010000011110100100011101110110011100100100010010101011121212111122212122221111112211112121212221212212112212111122222222112211111111111111111111", "positions_angstrom": [[5.283, 4.502, 10.168], [2.27, 1.735, 8.393], [4.449, 5.534, 6.195], [8.019, 7.15, 5.202], [8.524, 3.012, 6.427], [9.987, 2.95, 11.297], [5.318, 6.712, 5.454], [0.569, 9.319, 8.642], [6.514, 10.289, 7.693], [2.807, 0.742, 9.59], [2.694, 7.586, 11.948], [5.788, 8.457, 9.634], [0.879, 7.791, 16.968], [1.124, 10.299, 12.07], [6.81, 8.898, 8.51], [9.753, 7.933, 16.666], [5.598, 1.404, 5.83], [8.343, 9.042, 9.195], [6.651, 0.181, 6.094], [6.735, 7.722, 7.4], [9.37, 0.597, 7.846], [1.499, 0.671, 13.349], [8.494, 4.187, 7.54], [1.124, 5.967, 8.318], [9.398, 8.479, 6.893], [2.342, 7.92, 7.171], [1.857, 1.486, 6.805], [10.396, 3.704, 9.979], [4.134, 1.214, 10.338], [0.938, 3.852, 13.75], [7.131, 3.76, 13.934], [7.057, 4.287, 8.24], [1.538, 3.942, 9.806], [2.818, 5.676, 6.101], [5.484, 4.293, 8.584], [9.245, 1.186, 15.206], [4.62, 2.615, 6.327], [8.17, 0.663, 5.658], [8.886, 5.684, 7.123], [5.574, 8.692, 11.22], [6.633, 0.061, 16.161], [6.022, 2.398, 11.558], [1.88, 10.378, 6.573], [6.416, 4.64, 12.697], [8.63, 3.437, 13.472], [1.349, 5.574, 9.853], [4.791, 5.529, 7.79], [10.237, 2.088, 18.956], [4.029, 8.389, 11.524], [1.972, 9.331, 7.806], [1.638, 6.504, 6.851], [7.299, 4.997, 15.015], [9.983, 10.365, 12.056], [5.344, 3.88, 11.676], [9.27, 1.555, 6.523], [6.573, 7.714, 5.78], [2.249, 6.527, 10.761], [0.367, 1.914, 6.246], [4.869, 4.063, 5.595], [6.042, 10.236, 11.457], [4.868, 2.918, 7.929], [9.285, 6.987, 6.241], [3.149, 9.836, 8.798], [3.931, 3.896, 12.402], [9.59, 3.572, 8.568], [6.321, 9.27, 5.308], [5.092, 1.068, 11.654], [9.541, 9.507, 8.149], [1.666, 0.473, 10.688], [3.066, 2.214, 6.008], [10.301, 5.392, 10.479], [0.346, 6.641, 5.85], [1.236, 5.06, 19.504], [8.268, 4.316, 19.663], [0.014, 3.422, 19.868], [3.022, 0.777, 22.26], [7.579, 8.486, 18.339], [8.272, 9.869, 21.782], [3.56, 7.367, 15.239], [6.52, 7.464, 23.795], [5.607, 8.993, 16.948], [0.75, 6.593, 18.108], [9.802, 5.881, 20.053], [5.125, 4.243, 19.772], [10.021, 6.025, 22.272], [3.018, 4.65, 23.745], [8.275, 3.36, 23.368], [4.268, 0.549, 17.469], [4.773, 8.612, 23.366], [8.103, 8.902, 14.066], [1.273, 7.141, 21.979], [4.77, 1.895, 21.975], [4.772, 7.143, 21.977], [3.02, 9.901, 23.728], [7.979, 5.528, 17.985], [8.274, 10.015, 19.508], [1.021, 1.484, 18.142], [3.886, 7.718, 17.261], [4.371, 0.924, 13.051], [9.993, 0.819, 20.037], [10.02, 7.463, 23.794], [3.022, 6.024, 22.272], [2.847, 0.477, 20.117], [2.817, 2.301, 17.589], [5.17, 9.04, 19.013], [6.418, 7.384, 16.037], [6.521, 6.027, 22.269], [1.267, 9.725, 19.535], [10.026, 2.21, 23.788], [6.579, 5.731, 20.235], [8.272, 8.614, 23.366], [6.613, 0.548, 20.113], [8.277, 4.619, 21.789], [1.276, 1.894, 21.97], [1.267, 9.866, 21.781], [8.644, 0.366, 17.801], [6.524, 9.906, 23.738], [4.895, 5.614, 18.305], [4.777, 9.867, 21.782], [10.026, 4.653, 23.746], [4.085, 7.351, 19.199], [3.022, 2.207, 23.795], [6.2, 3.429, 17.186], [8.961, 2.817, 18.217], [4.767, 4.617, 21.789], [4.771, 3.36, 23.37], [3.29, 2.499, 15.657], [6.522, 4.653, 23.74], [4.712, 0.516, 19.438], [6.097, 5.285, 16.706], [9.098, 7.151, 18.481], [3.1, 5.668, 20.148], [8.27, 7.144, 21.977], [10.024, 0.775, 22.262], [6.522, 2.213, 23.791], [1.272, 8.61, 23.366], [6.522, 0.778, 22.263], [3.024, 7.461, 23.798], [10.021, 9.904, 23.737], [8.273, 1.894, 21.975], [2.487, 8.239, 19.813], [4.369, 5.51, 15.392], [1.274, 3.359, 23.368], [1.272, 4.615, 21.786], [6.61, 7.793, 12.05], [9.965, 4.852, 12.654], [9.062, 6.725, 12.903], [6.404, 2.498, 14.614], [1.322, 9.212, 17.58], [1.503, 8.684, 12.094], [7.712, 2.011, 16.603], [1.646, 7.326, 15.65], [7.204, 6.956, 13.98], [8.717, 8.68, 12.124], [2.985, 6.785, 13.316], [4.792, 0.966, 15.048], [4.47, 9.172, 15.189], [2.98, 4.1, 14.198], [4.12, 2.574, 19.125], [9.91, 8.713, 19.627], [2.031, 4.053, 18.022], [6.727, 3.163, 19.943], [8.738, 9.765, 15.872], [10.251, 1.869, 13.48]]}, "structure_after_r2SCAN": {"cell_angstrom": [10.5, 10.5, 29.0], "elements": "O O Si O O O O O O Si Si O Si Si Si O O O Si O O O Si O O O Si Si O O Si O O O Si O Si O O Si O O O O O Si O Si O Si Si O O Si Si Si O O O O O Si O O O O Si Si O O O O Hf Hf O Hf O O Hf O Hf O O Hf Hf O Hf O Hf O O O O O O Hf O O O O O Hf O Hf O O Hf Hf O O Hf O O O O O O O O O Hf O O O O Hf O O Hf Hf Hf O O Hf O Hf Hf O O O O O Hf O O Yb O O O O Yb O Yb Lu O Yb O Lu O O O O Lu Lu", "tags": "10000100011111010100010000011110100100011101110110011100100100010010101011121212111122212122221111112211112121212221212212112212111122222222112211111111111111111111", "positions_angstrom": [[5.178, 4.533, 10.136], [2.27, 1.735, 8.393], [4.449, 5.534, 6.195], [8.019, 7.15, 5.202], [8.524, 3.012, 6.427], [9.801, 3.034, 11.314], [5.318, 6.712, 5.454], [0.569, 9.319, 8.642], [6.514, 10.289, 7.693], [2.774, 0.741, 9.595], [2.592, 7.776, 11.895], [5.757, 8.47, 9.604], [0.537, 7.863, 16.753], [0.989, 10.451, 12.076], [6.81, 8.898, 8.51], [9.42, 8.024, 16.377], [5.598, 1.404, 5.83], [8.335, 9.047, 9.191], [6.651, 0.181, 6.094], [6.735, 7.722, 7.4], [9.37, 0.597, 7.846], [1.289, 0.872, 13.347], [8.494, 4.187, 7.54], [1.124, 5.967, 8.318], [9.398, 8.479, 6.893], [2.342, 7.92, 7.171], [1.857, 1.486, 6.805], [10.317, 3.752, 10.014], [4.118, 1.25, 10.278], [0.684, 3.981, 13.71], [6.856, 3.943, 13.855], [7.057, 4.287, 8.24], [1.464, 4.003, 9.913], [2.818, 5.676, 6.101], [5.484, 4.293, 8.584], [8.944, 1.298, 15.097], [4.62, 2.615, 6.327], [8.17, 0.663, 5.658], [8.886, 5.684, 7.123], [5.458, 8.799, 11.156], [6.258, 0.3, 16.083], [5.909, 2.496, 11.574], [1.88, 10.378, 6.573], [6.177, 4.813, 12.619], [8.38, 3.608, 13.466], [1.272, 5.642, 9.876], [4.791, 5.529, 7.79], [9.474, 2.114, 18.547], [3.889, 8.593, 11.373], [1.972, 9.331, 7.806], [1.638, 6.504, 6.851], [6.984, 5.141, 14.985], [9.836, 10.479, 12.04], [5.143, 3.949, 11.654], [9.27, 1.555, 6.523], [6.573, 7.714, 5.78], [2.116, 6.676, 10.746], [0.367, 1.914, 6.246], [4.869, 4.063, 5.595], [6.056, 10.322, 11.363], [4.868, 2.918, 7.929], [9.285, 6.987, 6.241], [3.149, 9.836, 8.798], [3.709, 3.918, 12.333], [9.59, 3.572, 8.568], [6.321, 9.27, 5.308], [5.047, 1.119, 11.606], [9.541, 9.507, 8.149], [1.611, 0.55, 10.688], [3.066, 2.214, 6.008], [10.199, 5.457, 10.448], [0.346, 6.641, 5.85], [0.649, 5.128, 19.303], [7.798, 4.528, 19.345], [-0.681, 3.526, 19.527], [2.362, 1.066, 21.986], [7.305, 8.926, 17.728], [7.612, 10.158, 21.507], [3.377, 7.474, 15.197], [5.861, 7.753, 23.521], [5.212, 9.186, 16.87], [0.256, 6.7, 17.931], [9.214, 6.093, 19.802], [4.488, 4.324, 19.533], [9.362, 6.314, 21.997], [2.358, 4.94, 23.471], [7.615, 3.649, 23.094], [3.835, 0.399, 17.371], [4.113, 8.901, 23.091], [7.816, 9.063, 14.105], [0.613, 7.43, 21.705], [4.111, 2.185, 21.7], [4.112, 7.432, 21.703], [2.36, 10.19, 23.454], [7.373, 5.88, 17.847], [7.728, 10.266, 19.324], [0.407, 1.617, 17.885], [3.583, 7.894, 17.236], [4.27, 0.886, 12.953], [9.311, 1.043, 19.892], [9.36, 7.752, 23.52], [2.362, 6.313, 21.997], [2.175, 0.787, 19.834], [2.295, 2.298, 17.52], [5.023, 9.06, 18.965], [5.721, 7.467, 15.776], [5.861, 6.316, 21.994], [0.834, 9.781, 19.383], [9.366, 2.5, 23.514], [5.596, 6.256, 19.964], [7.612, 8.904, 23.092], [6.045, 0.857, 19.833], [7.617, 4.908, 21.514], [0.616, 2.184, 21.695], [0.608, 10.156, 21.507], [8.439, 0.874, 17.786], [5.864, 10.196, 23.463], [4.232, 5.595, 18.027], [4.117, 10.157, 21.508], [9.367, 4.942, 23.472], [3.87, 7.366, 19.155], [2.362, 2.496, 23.521], [5.717, 3.547, 17.038], [8.376, 3.227, 17.831], [4.108, 4.906, 21.515], [4.111, 3.649, 23.096], [2.898, 2.542, 15.626], [5.862, 4.943, 23.465], [4.133, 0.414, 19.342], [5.555, 5.375, 16.564], [8.68, 7.386, 18.192], [2.457, 5.904, 19.913], [7.611, 7.433, 21.703], [9.364, 1.065, 21.988], [5.862, 2.502, 23.517], [0.612, 8.9, 23.092], [5.862, 1.067, 21.989], [2.364, 7.75, 23.523], [9.361, 10.194, 23.462], [7.613, 2.184, 21.701], [2.316, 8.564, 19.66], [3.948, 5.5, 15.269], [0.615, 3.649, 23.093], [0.612, 4.905, 21.512], [6.405, 7.891, 12.063], [9.702, 5.016, 12.615], [8.842, 6.92, 12.848], [6.039, 2.702, 14.474], [0.876, 9.286, 17.432], [1.395, 8.849, 12.104], [7.257, 2.264, 16.308], [1.426, 7.369, 15.537], [6.959, 7.098, 13.966], [8.471, 8.898, 12.186], [2.958, 7.002, 13.242], [4.374, 1.022, 14.976], [4.087, 9.362, 15.092], [2.722, 4.114, 14.132], [3.736, 2.545, 18.912], [9.328, 8.91, 19.418], [1.609, 4.06, 17.978], [6.208, 3.552, 19.825], [8.363, 9.954, 15.907], [9.994, 2.014, 13.421]]}, "run_times": ["melt and quench of 2 cells with the learned potential PET-MAD, 64 runs (164 atoms): 2,031 to 5,452 s each on 4 vCPUs (AMD EPYC, Intel Xeon).", "r²SCAN relaxation in VASP, 128 runs (164 atoms): 2,058 to 8,592 s each on 16 vCPUs (AMD EPYC, Intel Xeon).", "HSE06 single point in VASP, 4 runs (164 atoms): 1,301 to 2,022 s each on 16 vCPUs (AMD EPYC, Intel Xeon)."]}